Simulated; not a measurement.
{"formula": "Sr2AgN", "space_group": "R-3m", "property": "effective masses", "method": {"name": "r²SCAN+rVV10 without spin–orbit coupling or phonons, as the bare bands' conductivity masses, averaged over each edge's carriers at 300 K", "program": "The DFT code and BoltzTraP2 26.3.1", "known_error": "In our tests against HSE06 with spin–orbit coupling, r²SCAN's mean masses were 8% off for the electrons of 12 semiconductors and 13% off for the holes of nine, which were mostly too light."}, "notes": ["A carrier's mass is the harmonic mean over directions.", "The distance to the next band is the least at one k-point, among the states within 0.1 eV of the edge.", "Coordinates of k are in the reciprocal axes of the conventional cell."], "caution": "The crystal's structure or ground state is in some doubt; see the notes after the results.", "values": {"electron_mass_mₑ": 0.21, "electron_masses_by_direction_mₑ": {"in the ab plane": 0.25, "along c": 0.16}, "electron_density_of_states_mass_mₑ": 0.2, "effective_density_of_conduction_states_at_300_K_per_cm3": 2.3e+18, "conduction_bottom_at": "zone-boundary point k = (0, 0, 1.5)", "distance_to_the_next_conduction_band_eV": 4.07, "hole_mass_mₑ": 0.68, "hole_masses_by_direction_mₑ": {"in the ab plane": 0.53, "along c": 1.6}, "hole_density_of_states_mass_mₑ": 3.2, "effective_density_of_valence_states_at_300_K_per_cm3": 1.4e+20, "valence_top_at": "near k = (0.31, 0.31, 1.5)", "distance_to_the_next_valence_band_eV": 0.47}, "structure": {"cell": {"a": 3.841, "c": 23.003}, "sites": [["Sr", "6c", 0, 0, 0.2256], ["Ag", "3a", 0, 0, 0], ["N", "3b", 0, 0, 0.5]], "relaxed_in": "r²SCAN+rVV10", "starting_structure": "a calculated one from the Alexandria database"}, "ground_state": {"method": "r²SCAN+rVV10", "program": "dft", "energy_above_hull_meV_per_atom": 64, "magnetic_order": "none"}, "notes_on_the_results": {"notes": ["The valence band comes within 0.02 eV of its top at a point near k = (0.29, 0.36, 1) too.", "The remaining notes are on the crystal's structure and ground state.", "Another structure of this formula, one built by analogy in space group Cmcm, lies 50 meV per atom below the crystal.", "In r²SCAN+rVV10, a gap as narrow as this crystal's is often half the real one, or less."]}, "run_times": {"this_property": ["r²SCAN+rVV10 single point with band energies, 7 runs (4 atoms, 256 k-points): from 8 s (bands at 199 k-points) to 14 s (bands at 320 k-points) on 4 vCPUs (Intel Xeon), summing to 78 s.", "BoltzTraP2, band interpolation and Boltzmann transport (4 atoms, 2 bands, 727 irreducible k-points): 37 s on 4 vCPUs (AMD EPYC).", "Together these used 7.7 vCPU-minutes."]}}